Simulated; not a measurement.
{"formula": "CeAmZr2O7", "space_group": "Imma", "property": "orbital make-up of the electronic states", "method": {"name": "r²SCAN+U (U = 1 eV on Ce), with Löwdin's projections of the states", "program": "dft", "known_error": "We haven't tested it with a U on an f shell, and without a U another choice of orbitals often changes a share by 10 to 60% of itself, and typically moves a centre by 0.1 eV, or by 0.3 for an early metal's d and 0.7 for a metal's p."}, "notes": ["The DFT code projects the states on free atoms' orbitals, made orthogonal by Löwdin's method, and our own script averages over energy, so counts and shares are approximate.", "A shell's centre is the mean energy of the middle 80% of its filled states, over all its element's atoms, and its marks are the means around their 10% and 90% points. Its count includes its share of the bonds, so a formally empty shell has one too.", "What a shell has below the lowest energy that is counted, as in the 2s bands of N, O and F, is left out, so its count can be short.", "Energies are from the valence-band top, and states are counted down to −12 eV. A shell may have gaps between its marks, so its centre is a mean and needn't be a level. Weight in a distant band can pull a mark far out, and the centre too.", "The U lowers the filled states of the shell that it acts on and raises the empty ones, so these figures depend on its size.", "In reality the 5f states of Am are much changed by spin–orbit coupling and by correlation, which are left out, so their figures are only a rough guide.", "The shares of the highest filled and the lowest empty state are means over any states that are degenerate with them. Those within 0.3 eV can differ, since a flatter band nearby can outweigh that state.", "The rest of the states lies in shells that aren't named, such as most elements' outer s, or in no orbital, as between the atoms. Most metals' empty p shells aren't projected on, so their neighbours' counts and shares take in part of that weight.", "The d shells of Ce and Am are wide enough to take in part of the neighbours' states, so their weight in the filled states can be too high.", "These states are calculated without spin–orbit coupling, which would split Ce 4f, and could mix or swap the make-up of the band edges.", "The remaining notes are on the crystal's structure and ground state.", "One compound that might be among its lowest competing phases, Ce₅Am₁₁O₂₄ (structure by analogy, space group P1, with 40 atoms in its primitive cell), went uncalculated, so the energy above the hull may be too low.", "Nearly all the compounds of Am from which the hull is built are copies of like elements' compounds, so a missing competing phase is likelier than usual.", "A partly filled 5f shell has several states in r²SCAN, and a calculation can end in one that is up to 0.1 eV per atom above the lowest, with another gap and another ranking of the magnetic orders. In our tests against measurement, r²SCAN bound trivalent americium too weakly, by about 0.8 eV for each Am atom, and tetravalent by 0.4. So it can make americium divalent where it really isn't.", "The ground state's moments on americium are the spins alone, without the orbital moments that spin–orbit coupling brings. In trivalent americium, the usual kind, the orbital moment cancels the spin, so americium may really have no moment.", "r²SCAN puts the filled 5f levels of americium too high and the empty ones too low, so the real gap may be much wider than r²SCAN's, as it was by 1.5 to 2 eV in our tests of three dioxides.", "The ground state's two gaps alone don't show whether spin–orbit coupling has inverted the bands.", "r²SCAN+U can choose the wrong magnetic order, or give one to a crystal that really has none."], "caution": "The crystal's structure or ground state is in some doubt; see the notes after the results.", "values": {"filled_shells": {"Ce 5d": {"electrons_per_atom": 1.1, "centre_eV": -5.03, "lower_mark_eV": -6.1, "upper_mark_eV": -3.5}, "Ce 4f": {"electrons_per_atom": 1.2, "centre_eV": -0.48, "lower_mark_eV": -3.9, "upper_mark_eV": 0.0}, "Am 6d": {"electrons_per_atom": 1.1, "centre_eV": -5.07, "lower_mark_eV": -6.1, "upper_mark_eV": -3.6}, "Am 5f": {"electrons_per_atom": 6.3, "centre_eV": -1.3, "lower_mark_eV": -2.9, "upper_mark_eV": -0.8}, "Zr 4d": {"electrons_per_atom": 1.7, "centre_eV": -5.42, "lower_mark_eV": -6.3, "upper_mark_eV": -3.9}, "O 2p": {"electrons_per_atom": 4.9, "centre_eV": -4.42, "lower_mark_eV": -6.0, "upper_mark_eV": -3.1}}, "shares_within_0.3_eV_of_the_valence_band_top_percent": {"Ce 4f": 95, "Am 5f": 3, "O 2p": 1, "Zr 4d": 1}, "shares_within_0.3_eV_of_the_conduction_band_bottom_percent": {"Am 5f": 81, "O 2p": 11, "Ce 4f": 3, "Ce 5d": 1, "the rest": 3}, "shares_of_the_highest_filled_state_percent": {"Ce 4f": 97, "O 2p": 2, "Am 5f": 1}, "shares_of_the_lowest_empty_state_percent": {"Am 5f": 86, "O 2p": 10, "Ce 5d": 1, "the rest": 3}, "other_spins_edge_below_the_valence_band_top_eV": 2.68, "other_spins_edge_above_the_conduction_band_bottom_eV": 1.33, "top_and_bottom_have_opposite_spins": false}, "structure": {"cell": {"a": 7.58, "b": 7.563, "c": 10.703}, "sites": [["Ce", "4a", 0, 0, 0], ["Am", "4c", 0.25, 0.25, 0.25], ["Zr", "4b", 0, 0, 0.5], ["Zr", "4d", 0.25, 0.25, 0.75], ["O", "4e", 0, 0.25, 0.1273], ["O", "4e", 0, 0.25, 0.4147], ["O", "4e", 0, 0.25, 0.8339], ["O", "16j", 0.2089, 0.0406, 0.6252]], "relaxed_in": "r²SCAN+U (U = 1 eV on Ce)", "starting_structure": "a guess, made by putting other elements into another crystal's structure, with its cell estimated from like compounds, by learned potentials and a fit to DFT's volumes"}, "ground_state": {"method": "r²SCAN+U", "program": "dft", "energy_above_hull_meV_per_atom": 0, "magnetic_order": "ferromagnetic"}, "notes_on_the_results": {"notes": ["The remaining notes are on the crystal's structure and ground state.", "The electrons with a U may settle in several states, and this is the lowest that a search found in this cell."]}, "run_times": {"this_property": ["r²SCAN+U single point with density of states (22 atoms, 6×6×6 k-mesh, 11×11×11 k-mesh for the density of states, spin-polarised): 86 s on 16 vCPUs (AMD EPYC)."]}}